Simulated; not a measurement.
{"formula": "NdPt2", "space_group": "Fd-3m", "property": "relaxed structure and ground state", "method": {"name": "optB88-vdW", "program": "VASP 6.6.1", "in_general": "The crystal is relaxed with density functional theory in VASP, a plane-wave PAW code, using optB88-vdW, a nonlocal van der Waals functional, with spin. DFT starts from a learned potential's guess (PET-MAD or PET-OMat) where that lies near the starting structure, and from the starting structure too where the guess goes far. A few collinear magnetic orders are tried wherever a moment survives, and the relaxation keeps the starting symmetry unless such an order lowers it. All this is at 0 K, for perfectly ordered crystals, without zero-point energy, spin–orbit coupling or a Hubbard U. VASP gives the energies, forces and stresses, and our own optimiser moves the atoms and the cell, with the stress corrected for the finite cutoff.", "caveats": ["Holding 4f in the core can leave false steps in formation energy against La and Lu, which keep it in the valence. We haven't measured them in optB88-vdW. A frozen 4f shell overstates the lanthanides' contraction. In our r²SCAN tests against measured cells, insulators' volumes were typically 2% too large with Pr or Nd and 1 to 2% too small with Dy to Tm, against 0.5% too large with Y, La or Lu.", "Our PAW files hold the 4f electrons of Nd in the core, as those of a trivalent ion, so its 4f moments and levels are left out unless a method treats that shell by name."]}, "notes": ["Nd is calculated as trivalent, with its 4f electrons held in the core, so their moment and levels are left out.", "Holding 4f in the core can leave false steps in formation energy against La and Lu, which keep it in the valence. We haven't measured them in optB88-vdW. A frozen 4f shell overstates the lanthanides' contraction. In our r²SCAN tests against measured cells, insulators' volumes were typically 2% too large with Pr or Nd and 1 to 2% too small with Dy to Tm, against 0.5% too large with Y, La or Lu."], "values": {"volume_Å3_per_atom": 19.82, "density_g_per_cm3": 14.92, "formation_energy_eV_per_atom": -1.089, "band_gap_eV": 0.0, "magnetic_order_without_4f_moments": "none"}, "structure": {"origin_choice": 2, "cell": {"a": 7.806}, "sites": [["Nd", "8a", 0.125, 0.125, 0.125], ["Pt", "16d", 0.5, 0.5, 0.5]], "relaxed_in": "optB88-vdW", "starting_structure": "a measured one from the Crystallography Open Database", "before_relaxation": {"space_group": "Fd-3m", "origin_choice": 2, "cell": {"a": 7.694}, "sites": [["Nd", "8a", 0.125, 0.125, 0.125], ["Pt", "16d", 0.5, 0.5, 0.5]]}}, "measured": ["Measured at an unlisted temperature: a = 7.694 Å (Compton and Matthias, Acta Crystallographica 12, 651, 1959; COD 2310887). The relaxed volume is 4.4% larger."], "notes_on_the_results": {"notes": ["Relaxed NdPt₂: space group Fd-3m, 6 atoms in the primitive cell, 19.82 Å³ per atom, 14.92 g/cm³", "Neighbours: Nd has 12 Pt at 3.24 Å and 4 Nd at 3.38 Å. Pt has 6 Pt at 2.76 Å and 6 Nd at 3.24 Å [icosahedron].", "Formation energy: −1.089 eV per atom, from double hcp Nd (space group P6_3/mmc) and fcc Pt (space group Fm-3m).", "Magnetism: no moments. No lower state came from starting with parallel spins. Nd's 4f moment is left out, since its 4f electrons are held in the core.", "Band gap (optB88-vdW): none, so it is a metal. The density of states at the Fermi level, averaged over about 0.1 eV, is 0.32 per eV per atom."]}, "run_times": {"this_calculation": ["The learned potential PET-OMat, first guess at the structure, which DFT may not use (6 atoms): 8 s on 4 vCPUs (Intel Xeon).", "VASP, optB88-vdW single point, 4 runs (6 atoms): from 25 s (4×4×4 k-mesh, spin-polarised, light settings) to 62 s (6×6×6 k-mesh, spin-polarised, light settings) on 16 vCPUs (AMD EPYC), summing to 2.4 min.", "The learned potential PET-OMat, finite-difference Hessian to precondition DFT's relaxation (6 atoms): 11 s on 4 vCPUs (Intel Xeon).", "VASP, optB88-vdW relaxation (6 atoms, 6×6×6 k-mesh, 3 steps): 58 s on 16 vCPUs (AMD EPYC).", "VASP, optB88-vdW single point with band energies (6 atoms, 7×7×7 k-mesh, bands at 45 k-points): 49 s on 16 vCPUs (AMD EPYC).", "Together these used 68 vCPU-minutes."]}}